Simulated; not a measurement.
{"formula": "TiIrAl", "space_group": "P-62m", "property": "orbital make-up of the electronic states", "method": {"name": "r²SCAN, with Löwdin's projections of the states", "program": "our DFT code", "known_error": "In our tests on 61 crystals, our DFT code and VASP agreed within 0.05 eV on a centre and 1 point on a share nine times in ten, but another choice of orbitals often changes a share by 10 to 60% of itself, and typically moves a centre by 0.1 eV, or by 0.3 for an early metal's d and 0.7 for a metal's p."}, "notes": ["Our DFT code projects the states on free atoms' orbitals, made orthogonal by Löwdin's method, and our own script averages over energy, so counts and shares are approximate.", "A shell's centre is the mean energy of the middle 80% of its filled states, over all its element's atoms, and its marks are the means around their 10% and 90% points. Its count includes its share of the bonds, so a formally empty shell has one too.", "Energies are from the Fermi level, and states are counted down to −12 eV, or −17 for Ti 3d and Al 3p. A shell may have gaps between its marks, so its centre is a mean and needn't be a level. Weight in a distant band can pull a mark far out, and the centre too.", "Densities of states are of both spins, and are converged to about 5%, except beside narrow peaks and in dips. Those at the Fermi level are averaged over about 0.1 eV, so beside a steep edge they take in its tail.", "The rest of the states lies in shells that aren't named, such as most elements' outer s, or in no orbital, as between the atoms. Most metals' empty p shells aren't projected on, so their neighbours' counts and shares take in part of that weight.", "These states are calculated without spin–orbit coupling, which would split Ir 5d."], "values": {"filled_shells": {"Ti 3d": {"electrons_per_atom": 2.8, "centre_eV": -2.34, "lower_mark_eV": -5.2, "upper_mark_eV": -0.5}, "Ir 5d": {"electrons_per_atom": 8.0, "centre_eV": -3.55, "lower_mark_eV": -5.3, "upper_mark_eV": -1.9}, "Al 3p": {"electrons_per_atom": 2.4, "centre_eV": -3.62, "lower_mark_eV": -7.0, "upper_mark_eV": -0.7}}, "states_at_the_fermi_level_per_eV_per_atom": 0.18, "mean_states_per_eV_per_atom_in_ranges_from_the_fermi_level": {"−1.5 to 0 eV": 0.55, "−0.3 to 0 eV": 0.17, "0 to 0.3 eV": 0.43, "0 to 1.5 eV": 0.86}, "shares_at_the_fermi_level_percent": {"Ti 3d": 56, "Al 3p": 20, "Ir 5d": 16, "the rest": 8}, "states_at_the_fermi_level_per_eV_per_atom_of_its_element": {"Ti 3d": 0.3, "Ir 5d": 0.084, "Al 3p": 0.11}}, "structure": {"cell": {"a": 7.25, "c": 2.983}, "sites": [["Ti", "3f", 0.3842, 0, 0], ["Ir", "1a", 0, 0, 0], ["Ir", "2d", "1/3", "2/3", 0.5], ["Al", "3g", 0.7163, 0, 0.5]], "relaxed_in": "r²SCAN", "starting_structure": "a calculated one from the Open Quantum Materials Database"}, "ground_state": {"method": "r²SCAN", "program": "our DFT code", "energy_above_hull_meV_per_atom": 17, "magnetic_order": "none"}, "notes_on_the_results": {"notes": ["Within 1.5 eV of the Fermi level the density of states, per eV and atom and averaged over about 0.1 eV, is highest (1.78) at +1.40 eV. Within 1.5 eV of the Fermi level it is lowest (0.16) at −0.10 eV."]}, "run_times": {"this_property": ["Our DFT code, r²SCAN single point with density of states (9 atoms, 432 k-points, 2,662-point k-mesh for the density of states): 19 s on 16 vCPUs (AMD EPYC)."]}}